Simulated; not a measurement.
{"material": "amorphous Mg₀.₉Ge₀.₁O₁.₁ on InGaAs₂", "family": "amorphous insulators on silicon, germanium and other cubic channels", "design": {"channel": "InGaAs2", "host": "Mg", "guest": "Ge", "share": 0.1, "nitrogen": 0}, "what": "one periodic stack of amorphous Mg₀.₉Ge₀.₁O₁.₁ and InGaAs₂(001), with two interfaces", "formula": "Ga24In24Mg76As40Ge8O104", "method": "A stack is periodic, with two abrupt interfaces on InGaAs₂(001), and has no native oxide, interlayer, hydrogen or fixed charge. Both of the channel's faces end in Ga and In. The insulator has just enough extra anions to take the electrons of the faces' cut bonds. The channel is an unstrained, ordered cell of eight atoms, and not a random alloy. The insulator was melted and quenched between the faces by the learned potential PET-MAD, with every mass set to 25 u, under restraints that keep the channel whole, its back bonds free of anions, the anions apart and the film unpolarised. Then r²SCAN relaxed it for up to about eight steps at one k-point, with the channel's inner planes held, and lined up the two sides by the potentials at their atoms. The insulator's edges are medians over 6 cells of the glass alone, which PET-MAD quenched and r²SCAN relaxed. They are from PBE0 with 1/ε∞ of exact exchange, in one snapshot of PET-MAD's zero-point and 300 K vibrations. The channel's edges are HSE06's at r²SCAN's lattice, with the valence edge raised as spin–orbit coupling raises r²SCAN's. The code is our DFT code, but for the channel's lattice and spin–orbit shift and the glass's ε∞, which are VASP's.", "check_against_measurements": {"summary": "This method failed its check, against internal photoemission from one group on 12 channels and photoemission from seven groups on silicon. Between channels, a change in the insulator's conduction edge over the channel's valence edge was 0.68 eV off (root mean square), where 0.5 was allowed and predicting no change gives 0.70. A change of insulator was 0.69 eV off for electrons, against 0.64, and 0.87 for holes, against 0.92. Without silica, both were about twice as far off as predicting no change. Against internal photoemission, the conduction edges of insulators other than silica lay 0.5 eV too low on silicon, on average, and 0.5 eV too high on germanium. Barriers for holes were 0.7 eV too high on average, and Al₂O₃'s and HfO₂'s on silicon 0.9 to 2.3 eV too high. Nine of the alloy channels weren't compared, SiGe among them. The channel's gap, which the barrier for electrons subtracts, is unchecked, as are the density, the permittivity and the bonds.", "properties": {}}, "caveats": ["The potential feels no long-range field, and it sets where the ions near the interface end up, and so the interface's dipole. Melting eight pairs again in r²SCAN moved their mean barriers by up to 0.7 eV, and the standard errors leave that out.", "A stack has a gap if r²SCAN gives it over 0.3 eV at its one k-point. The others are averaged in, and the mean is unsound if they are the majority.", "By our own rule, a cell is partly crystallised if its cations' strongest Bragg peak is over half a perfect crystal's. Glassy ones have 0.15 to 0.4 of it, and some lie between.", "The hybrid's gaps of these glasses can miss those of real films by about 2 eV either way. Silica's is 9.9 eV against a measured 8.9 (Afanas'ev and Stesmans, 2000)."], "this_stack": {"electron_barrier_ev": 2.216, "hole_barrier_ev": 3.006, "r2scan_gap_at_one_k_point_ev": 1.441}, "mean_of_all_stacks": {"electron_barrier_ev": 2.107, "hole_barrier_ev": 3.115, "percent_with_a_gap": 90.0}, "partly_crystallised": false, "strongest_bragg_peak_of_the_cations": 0.189, "mean_atom_of_the_channel_faces": {"bonds_to_insulator_anions": 2.125, "bonds_to_insulator_cations": 0.688, "bonds_along_the_face": 0.0, "share_with_under_four_bonds": 0.0}, "largest_force_left_ev_angstrom": 0.094, "quench_ps": 14.4, "structure_from_learned_potential": {"lattice_angstrom": [[11.782, 0.0, 0.0], [0.0, 11.782, 0.0], [0.0, 0.0, 33.036]], "sites_fractional": [["Ga", 0.0431, 0.0298, 0.4432], ["In", 0.246, 0.2565, 0.4576], ["Ga", 0.032, 0.5283, 0.4416], ["In", 0.2466, 0.7611, 0.4518], ["Ga", 0.5477, 0.0373, 0.451], ["In", 0.7651, 0.2555, 0.4458], ["Ga", 0.527, 0.5292, 0.4537], ["In", 0.74, 0.7374, 0.4446], ["As", 0.1306, 0.3788, 0.4021], ["As", 0.3968, 0.1399, 0.4078], ["As", 0.1239, 0.8787, 0.4005], ["As", 0.3966, 0.6417, 0.4073], ["As", 0.62, 0.3837, 0.406], ["As", 0.9064, 0.14, 0.4007], ["As", 0.6168, 0.8806, 0.4036], ["As", 0.8959, 0.6373, 0.4002], ["Ga", 0.0114, 0.2617, 0.355], ["In", 0.2648, 0.0111, 0.359], ["Ga", 0.0061, 0.7591, 0.3551], ["In", 0.2638, 0.511, 0.3588], ["Ga", 0.5048, 0.2555, 0.3587], ["In", 0.7587, 0.0064, 0.3589], ["Ga", 0.5024, 0.7577, 0.3574], ["In", 0.755, 0.5037, 0.3581], ["As", 0.1151, 0.125, 0.312], ["As", 0.385, 0.375, 0.312], ["As", 0.1151, 0.625, 0.312], ["As", 0.385, 0.875, 0.312], ["As", 0.6151, 0.125, 0.312], ["As", 0.885, 0.375, 0.312], ["As", 0.6151, 0.625, 0.312], ["As", 0.885, 0.875, 0.312], ["Ga", 0.0, 0.0, 0.2675], ["In", 0.25, 0.25, 0.2675], ["Ga", 0.0, 0.5, 0.2675], ["In", 0.25, 0.75, 0.2675], ["Ga", 0.5, 0.0, 0.2675], ["In", 0.75, 0.25, 0.2675], ["Ga", 0.5, 0.5, 0.2675], ["In", 0.75, 0.75, 0.2675], ["As", 0.1151, 0.375, 0.2229], ["As", 0.385, 0.125, 0.2229], ["As", 0.1151, 0.875, 0.2229], ["As", 0.385, 0.625, 0.2229], ["As", 0.6151, 0.375, 0.2229], ["As", 0.885, 0.125, 0.2229], ["As", 0.6151, 0.875, 0.2229], ["As", 0.885, 0.625, 0.2229], ["Ga", 0.0, 0.25, 0.1783], ["In", 0.25, 0.0, 0.1783], ["Ga", 0.0, 0.75, 0.1783], ["In", 0.25, 0.5, 0.1783], ["Ga", 0.5, 0.25, 0.1783], ["In", 0.75, 0.0, 0.1783], ["Ga", 0.5, 0.75, 0.1783], ["In", 0.75, 0.5, 0.1783], ["As", 0.1151, 0.125, 0.1337], ["As", 0.385, 0.375, 0.1337], ["As", 0.1151, 0.625, 0.1337], ["As", 0.385, 0.875, 0.1337], ["As", 0.6151, 0.125, 0.1337], ["As", 0.885, 0.375, 0.1337], ["As", 0.6151, 0.625, 0.1337], ["As", 0.885, 0.875, 0.1337], ["Ga", 0.9955, 0.0067, 0.089], ["In", 0.2502, 0.2524, 0.0877], ["Ga", 0.9993, 0.5013, 0.0923], ["In", 0.2431, 0.7573, 0.0891], ["Ga", 0.4977, 0.0036, 0.0887], ["In", 0.7492, 0.2494, 0.0879], ["Ga", 0.4942, 0.5015, 0.089], ["In", 0.738, 0.762, 0.091], ["As", 0.1152, 0.3889, 0.0459], ["As", 0.3893, 0.1321, 0.0413], ["As", 0.1099, 0.8891, 0.0436], ["As", 0.3786, 0.6309, 0.0451], ["As", 0.603, 0.3683, 0.0435], ["As", 0.8872, 0.1298, 0.0402], ["As", 0.6143, 0.8854, 0.0432], ["As", 0.8832, 0.6347, 0.0526], ["Ga", 0.9923, 0.2821, 0.0004], ["In", 0.2625, 0.9973, 0.999], ["Ga", 0.9946, 0.7514, 0.0061], ["In", 0.2188, 0.5415, 0.0013], ["Ga", 0.5262, 0.226, 0.992], ["In", 0.747, 0.0116, 0.9939], ["Ga", 0.4734, 0.7746, 0.0031], ["In", 0.7528, 0.4992, 0.0144], ["O", 0.3721, 0.8689, 0.9776], ["O", 0.3231, 0.6078, 0.8224], ["Mg", 0.9774, 0.6988, 0.6744], ["Mg", 0.9009, 0.5772, 0.593], ["Mg", 0.7816, 0.5376, 0.7907], ["O", 0.162, 0.0972, 0.4725], ["Mg", 0.5948, 0.6258, 0.7455], ["O", 0.0007, 0.3503, 0.8538], ["Mg", 0.3171, 0.0339, 0.499], ["O", 0.8518, 0.5155, 0.6511], ["Mg", 0.8634, 0.9002, 0.9188], ["O", 0.7091, 0.8995, 0.9444], ["O", 0.3758, 0.7366, 0.9046], ["O", 0.7843, 0.0756, 0.6816], ["Mg", 0.8962, 0.9282, 0.6864], ["Mg", 0.4844, 0.0377, 0.6405], ["Mg", 0.0579, 0.1032, 0.9309], ["Mg", 0.7354, 0.2335, 0.5445], ["Mg", 0.2362, 0.0617, 0.6152], ["Mg", 0.5939, 0.2444, 0.6095], ["Mg", 0.7977, 0.0059, 0.4929], ["Mg", 0.6309, 0.5375, 0.5969], ["Mg", 0.6211, 0.9853, 0.552], ["O", 0.2576, 0.5462, 0.7215], ["Mg", 0.7932, 0.1661, 0.9058], ["O", 0.1042, 0.1294, 0.8727], ["O", 0.6959, 0.9307, 0.8126], ["Mg", 0.258, 0.5087, 0.5001], ["Ge", 0.2798, 0.3497, 0.629], ["Mg", 0.1868, 0.7036, 0.7236], ["Mg", 0.2757, 0.12, 0.8869], ["Mg", 0.641, 0.15, 0.7074], ["Mg", 0.0496, 0.2998, 0.6032], ["O", 0.4842, 0.565, 0.5707], ["O", 0.8345, 0.3069, 0.6963], ["Mg", 0.5839, 0.8058, 0.8014], ["O", 0.3105, 0.6295, 0.6314], ["Mg", 0.9524, 0.845, 0.5192], ["Mg", 0.2896, 0.3786, 0.7392], ["O", 0.4606, 0.4032, 0.7999], ["O", 0.2499, 0.0529, 0.5558], ["Mg", 0.3747, 0.6091, 0.6871], ["O", 0.4942, 0.874, 0.65], ["O", 0.0664, 0.2595, 0.9521], ["Mg", 0.2421, 0.8801, 0.5554], ["Mg", 0.0064, 0.5295, 0.86], ["Mg", 0.4855, 0.5462, 0.8301], ["Mg", 0.7833, 0.365, 0.639], ["O", 0.4996, 0.0189, 0.5042], ["O", 0.7586, 0.1339, 0.767], ["Mg", 0.0651, 0.82, 0.8509], ["O", 0.3262, 0.7855, 0.7012], ["O", 0.6128, 0.6326, 0.8057], ["Mg", 0.5474, 0.785, 0.6037], ["Mg", 0.7697, 0.816, 0.6237], ["Mg", 0.3533, 0.2614, 0.8182], ["O", 0.6234, 0.4087, 0.6345], ["Mg", 0.7733, 0.6851, 0.8535], ["O", 0.5211, 0.5541, 0.7015], ["O", 0.0742, 0.8981, 0.5533], ["O", 0.9494, 0.4943, 0.4875], ["O", 0.6466, 0.1174, 0.8841], ["O", 0.4284, 0.856, 0.802], ["O", 0.5403, 0.0245, 0.7315], ["O", 0.7648, 0.5565, 0.9523], ["Mg", 0.6895, 0.1007, 0.8254], ["Mg", 0.6945, 0.9689, 0.7532], ["Mg", 0.8459, 0.0869, 0.6019], ["Mg", 0.3195, 0.8917, 0.9208], ["Mg", 0.0428, 0.8481, 0.608], ["Mg", 0.2516, 0.6168, 0.8984], ["O", 0.8245, 0.7657, 0.6796], ["O", 0.3497, 0.2098, 0.5073], ["Mg", 0.1214, 0.3917, 0.9192], ["O", 0.6167, 0.1123, 0.9698], ["Mg", 0.784, 0.2994, 0.7556], ["Mg", 0.7223, 0.6127, 0.6725], ["O", 0.8869, 0.8122, 0.8692], ["Mg", 0.0359, 0.5936, 0.5245], ["O", 0.0194, 0.5885, 0.7162], ["O", 0.3157, 0.0938, 0.8231], ["O", 0.1851, 0.0033, 0.7501], ["O", 0.5527, 0.6896, 0.9633], ["Mg", 0.1654, 0.0217, 0.8129], ["Mg", 0.2838, 0.7713, 0.8086], ["Mg", 0.0097, 0.6665, 0.9307], ["Mg", 0.7532, 0.7194, 0.5396], ["O", 0.8387, 0.5339, 0.8498], ["Mg", 0.2292, 0.2446, 0.548], ["O", 0.6748, 0.841, 0.5731], ["O", 0.4714, 0.5325, 0.8916], ["Mg", 0.0817, 0.0581, 0.53], ["O", 0.3592, 0.2657, 0.8789], ["Mg", 0.8829, 0.4803, 0.7113], ["O", 0.0194, 0.4673, 0.5703], ["Ge", 0.3583, 0.6358, 0.5801], ["O", 0.3375, 0.2135, 0.7468], ["Ge", 0.8516, 0.4418, 0.9363], ["O", 0.5364, 0.1898, 0.6641], ["Mg", 0.5892, 0.9985, 0.9214], ["O", 0.8566, 0.174, 0.8481], ["O", 0.6382, 0.715, 0.8907], ["O", 0.3847, 0.7846, 0.5799], ["Mg", 0.3885, 0.1884, 0.6915], ["O", 0.362, 0.3527, 0.6742], ["O", 0.7678, 0.0663, 0.5468], ["Mg", 0.7198, 0.7272, 0.947], ["O", 0.2056, 0.2253, 0.6162], ["O", 0.3254, 0.0546, 0.6667], ["Mg", 0.0086, 0.6413, 0.7737], ["Mg", 0.8219, 0.3664, 0.8491], ["O", 0.8975, 0.9297, 0.6247], ["O", 0.0427, 0.189, 0.7926], ["Mg", 0.4633, 0.4116, 0.5426], ["O", 0.8946, 0.4194, 0.7682], ["O", 0.2092, 0.0242, 0.9385], ["Mg", 0.8571, 0.8714, 0.8122], ["O", 0.8971, 0.0571, 0.9329], ["O", 0.2807, 0.8683, 0.4975], ["O", 0.1981, 0.9004, 0.6275], ["Mg", 0.3848, 0.955, 0.8444], ["O", 0.4786, 0.292, 0.9463], ["Mg", 0.7845, 0.4867, 0.5049], ["O", 0.8712, 0.38, 0.9857], ["O", 0.8613, 0.9142, 0.7477], ["Mg", 0.419, 0.0796, 0.7709], ["O", 0.6647, 0.5923, 0.4755], ["Mg", 0.1273, 0.4728, 0.6958], ["O", 0.1423, 0.615, 0.474], ["Mg", 0.7915, 0.7532, 0.7382], ["O", 0.9839, 0.4985, 0.9213], ["Mg", 0.058, 0.8891, 0.7554], ["O", 0.202, 0.4701, 0.8733], ["O", 0.5295, 0.0863, 0.5872], ["O", 0.6082, 0.3081, 0.734], ["O", 0.1042, 0.6639, 0.9799], ["O", 0.1262, 0.3338, 0.7266], ["Mg", 0.0516, 0.3688, 0.7796], ["O", 0.3387, 0.3709, 0.5812], ["O", 0.1553, 0.4315, 0.6392], ["O", 0.762, 0.2368, 0.6032], ["O", 0.4279, 0.013, 0.8984], ["O", 0.6878, 0.1015, 0.4634], ["Mg", 0.215, 0.9357, 0.6925], ["O", 0.0527, 0.216, 0.551], ["O", 0.657, 0.6796, 0.6265], ["O", 0.2265, 0.8878, 0.8516], ["O", 0.0978, 0.6786, 0.882], ["O", 0.5322, 0.1818, 0.8068], ["O", 0.7012, 0.3645, 0.8064], ["Mg", 0.1383, 0.5628, 0.6033], ["O", 0.7937, 0.3355, 0.9072], ["O", 0.9236, 0.6997, 0.5454], ["Mg", 0.5361, 0.3941, 0.6834], ["Ge", 0.5718, 0.3142, 0.7862], ["O", 0.7882, 0.8333, 0.4951], ["O", 0.4211, 0.4829, 0.491], ["O", 0.067, 0.8309, 0.6996], ["O", 0.7516, 0.5805, 0.7309], ["O", 0.9619, 0.9942, 0.4894], ["O", 0.8601, 0.7057, 0.7919], ["Ge", 0.221, 0.4989, 0.822], ["O", 0.5762, 0.2941, 0.5495], ["Mg", 0.4901, 0.8675, 0.7102], ["O", 0.7553, 0.5521, 0.5588], ["Ge", 0.0036, 0.2045, 0.8441], ["O", 0.174, 0.3669, 0.5033], ["Ge", 0.8991, 0.1749, 0.6826], ["O", 0.6226, 0.7969, 0.7414], ["Mg", 0.9185, 0.0735, 0.77], ["Mg", 0.334, 0.8106, 0.6397], ["Mg", 0.481, 0.1622, 0.5369], ["O", 0.9046, 0.7732, 0.959], ["Mg", 0.5027, 0.1951, 0.8969], ["O", 0.8166, 0.3182, 0.5029], ["Ge", 0.5081, 0.6673, 0.9116], ["O", 0.0302, 0.6789, 0.6205], ["O", 0.9929, 0.1082, 0.7165], ["Mg", 0.3831, 0.3987, 0.9162], ["O", 0.2347, 0.5982, 0.553], ["O", 0.2562, 0.4828, 0.9445], ["Mg", 0.0042, 0.3529, 0.5192], ["O", 0.0814, 0.5282, 0.806], ["O", 0.2359, 0.3697, 0.7976], ["O", 0.0074, 0.951, 0.8097], ["O", 0.9631, 0.1905, 0.6358], ["Mg", 0.149, 0.1686, 0.7387], ["O", 0.1361, 0.7527, 0.779]]}, "structure_after_r2scan": {"lattice_angstrom": [[11.782, 0.0, 0.0], [0.0, 11.782, 0.0], [0.0, 0.0, 33.036]], "sites_fractional": [["Ga", 0.0299, 0.0139, 0.4413], ["In", 0.2348, 0.2366, 0.4571], ["Ga", 0.0197, 0.5117, 0.4388], ["In", 0.231, 0.7419, 0.4509], ["Ga", 0.5339, 0.0241, 0.4485], ["In", 0.751, 0.2424, 0.4448], ["Ga", 0.5145, 0.5175, 0.4538], ["In", 0.7263, 0.7255, 0.4428], ["As", 0.1262, 0.3677, 0.4009], ["As", 0.3902, 0.1346, 0.4065], ["As", 0.1182, 0.8679, 0.3991], ["As", 0.3905, 0.635, 0.4068], ["As", 0.6119, 0.3767, 0.4053], ["As", 0.9001, 0.1348, 0.4001], ["As", 0.6097, 0.8724, 0.4014], ["As", 0.889, 0.6321, 0.3997], ["Ga", 0.0068, 0.2568, 0.3546], ["In", 0.2588, 0.0049, 0.3593], ["Ga", 0.0005, 0.7529, 0.3544], ["In", 0.2584, 0.5047, 0.3593], ["Ga", 0.5004, 0.2512, 0.3581], ["In", 0.7542, 0.0019, 0.3593], ["Ga", 0.4971, 0.7509, 0.3566], ["In", 0.7497, 0.4981, 0.3584], ["As", 0.1151, 0.125, 0.312], ["As", 0.385, 0.375, 0.312], ["As", 0.1151, 0.625, 0.312], ["As", 0.385, 0.875, 0.312], ["As", 0.6151, 0.125, 0.312], ["As", 0.885, 0.375, 0.312], ["As", 0.6151, 0.625, 0.312], ["As", 0.885, 0.875, 0.312], ["Ga", 0.0, 0.0, 0.2675], ["In", 0.25, 0.25, 0.2675], ["Ga", 0.0, 0.5, 0.2675], ["In", 0.25, 0.75, 0.2675], ["Ga", 0.5, 0.0, 0.2675], ["In", 0.75, 0.25, 0.2675], ["Ga", 0.5, 0.5, 0.2675], ["In", 0.75, 0.75, 0.2675], ["As", 0.1151, 0.375, 0.2229], ["As", 0.385, 0.125, 0.2229], ["As", 0.1151, 0.875, 0.2229], ["As", 0.385, 0.625, 0.2229], ["As", 0.6151, 0.375, 0.2229], ["As", 0.885, 0.125, 0.2229], ["As", 0.6151, 0.875, 0.2229], ["As", 0.885, 0.625, 0.2229], ["Ga", 0.0, 0.25, 0.1783], ["In", 0.25, 0.0, 0.1783], ["Ga", 0.0, 0.75, 0.1783], ["In", 0.25, 0.5, 0.1783], ["Ga", 0.5, 0.25, 0.1783], ["In", 0.75, 0.0, 0.1783], ["Ga", 0.5, 0.75, 0.1783], ["In", 0.75, 0.5, 0.1783], ["As", 0.1151, 0.125, 0.1337], ["As", 0.385, 0.375, 0.1337], ["As", 0.1151, 0.625, 0.1337], ["As", 0.385, 0.875, 0.1337], ["As", 0.6151, 0.125, 0.1337], ["As", 0.885, 0.375, 0.1337], ["As", 0.6151, 0.625, 0.1337], ["As", 0.885, 0.875, 0.1337], ["Ga", 0.9971, 0.0032, 0.0888], ["In", 0.2533, 0.249, 0.0867], ["Ga", 0.0017, 0.4982, 0.0916], ["In", 0.245, 0.7543, 0.0888], ["Ga", 0.5012, 0.9987, 0.0873], ["In", 0.7488, 0.2478, 0.0873], ["Ga", 0.4962, 0.4976, 0.0884], ["In", 0.7417, 0.7579, 0.09], ["As", 0.1122, 0.3802, 0.0447], ["As", 0.3927, 0.1255, 0.0392], ["As", 0.1086, 0.8811, 0.0425], ["As", 0.3752, 0.6219, 0.0447], ["As", 0.599, 0.3606, 0.0412], ["As", 0.8819, 0.1176, 0.0408], ["As", 0.615, 0.8761, 0.0406], ["As", 0.8862, 0.6294, 0.0507], ["Ga", 0.9846, 0.267, 0.0018], ["In", 0.2612, 0.9887, 0.9981], ["Ga", 0.9996, 0.7403, 0.0026], ["In", 0.2185, 0.5292, 0.9992], ["Ga", 0.533, 0.2078, 0.9875], ["In", 0.755, 0.9928, 0.989], ["Ga", 0.4703, 0.7621, 0.0021], ["In", 0.7543, 0.4905, 0.0147], ["O", 0.3737, 0.8612, 0.9767], ["O", 0.2965, 0.5767, 0.8235], ["Mg", 0.9489, 0.6656, 0.671], ["Mg", 0.875, 0.548, 0.5897], ["Mg", 0.7553, 0.5056, 0.7896], ["O", 0.1494, 0.0778, 0.4706], ["Mg", 0.5681, 0.5929, 0.7437], ["O", 0.971, 0.3182, 0.845], ["Mg", 0.2992, 0.0091, 0.4992], ["O", 0.8273, 0.4873, 0.649], ["Mg", 0.8493, 0.8732, 0.9166], ["O", 0.6953, 0.8714, 0.9421], ["O", 0.3573, 0.7142, 0.9028], ["O", 0.7575, 0.045, 0.6785], ["Mg", 0.8703, 0.895, 0.6841], ["Mg", 0.4606, 0.0075, 0.6386], ["Mg", 0.0391, 0.08, 0.9329], ["Mg", 0.7165, 0.2126, 0.544], ["Mg", 0.2103, 0.0324, 0.6137], ["Mg", 0.5717, 0.216, 0.6089], ["Mg", 0.7804, 0.9904, 0.4905], ["Mg", 0.6044, 0.5071, 0.5952], ["Mg", 0.603, 0.9561, 0.5494], ["O", 0.2293, 0.5128, 0.7195], ["Mg", 0.7612, 0.1409, 0.9092], ["O", 0.0768, 0.1019, 0.8739], ["O", 0.6714, 0.8977, 0.8108], ["Mg", 0.2405, 0.4868, 0.4975], ["Ge", 0.2541, 0.322, 0.6276], ["Mg", 0.1565, 0.6696, 0.7205], ["Mg", 0.2489, 0.0928, 0.8847], ["Mg", 0.6159, 0.1191, 0.7059], ["Mg", 0.0257, 0.2644, 0.6021], ["O", 0.4582, 0.5352, 0.5681], ["O", 0.811, 0.2749, 0.694], ["Mg", 0.5586, 0.7725, 0.8001], ["O", 0.2824, 0.5958, 0.6296], ["Mg", 0.9262, 0.8209, 0.5166], ["Mg", 0.2622, 0.346, 0.7381], ["O", 0.4377, 0.3712, 0.7994], ["O", 0.2263, 0.026, 0.5543], ["Mg", 0.3464, 0.5764, 0.6857], ["O", 0.4686, 0.8438, 0.648], ["O", 0.055, 0.2368, 0.9533], ["Mg", 0.2151, 0.8524, 0.5552], ["Mg", 0.9873, 0.4941, 0.8591], ["Mg", 0.4613, 0.5152, 0.8289], ["Mg", 0.7577, 0.3376, 0.6385], ["O", 0.4849, 0.9971, 0.5009], ["O", 0.7359, 0.1019, 0.7656], ["Mg", 0.0413, 0.7892, 0.8484], ["O", 0.2978, 0.7529, 0.6986], ["O", 0.5864, 0.5989, 0.8034], ["Mg", 0.5207, 0.7553, 0.6014], ["Mg", 0.7411, 0.7845, 0.6219], ["Mg", 0.3293, 0.2309, 0.8171], ["O", 0.5983, 0.3795, 0.6338], ["Mg", 0.7565, 0.6538, 0.8526], ["O", 0.4918, 0.5214, 0.7003], ["O", 0.047, 0.8717, 0.5512], ["O", 0.9365, 0.4693, 0.4833], ["O", 0.6238, 0.086, 0.8818], ["O", 0.4027, 0.8238, 0.7996], ["O", 0.5159, 0.993, 0.7297], ["O", 0.7569, 0.5388, 0.9508], ["Mg", 0.6695, 0.0682, 0.8246], ["Mg", 0.6682, 0.9364, 0.7519], ["Mg", 0.8191, 0.0563, 0.601], ["Mg", 0.3066, 0.8682, 0.9224], ["Mg", 0.0161, 0.8206, 0.6062], ["Mg", 0.2371, 0.5891, 0.8928], ["O", 0.7969, 0.7333, 0.6772], ["O", 0.3337, 0.1864, 0.5076], ["Mg", 0.1132, 0.37, 0.9229], ["O", 0.6314, 0.1014, 0.9647], ["Mg", 0.761, 0.2677, 0.754], ["Mg", 0.6961, 0.5832, 0.6704], ["O", 0.8661, 0.7827, 0.8673], ["Mg", 0.0191, 0.5702, 0.5224], ["O", 0.9937, 0.5587, 0.7134], ["O", 0.2895, 0.0636, 0.8216], ["O", 0.1579, 0.9705, 0.747], ["O", 0.5355, 0.6679, 0.9611], ["Mg", 0.1401, 0.9892, 0.8092], ["Mg", 0.2564, 0.7395, 0.8058], ["Mg", 0.0003, 0.6404, 0.929], ["Mg", 0.7239, 0.692, 0.5351], ["O", 0.8176, 0.502, 0.849], ["Mg", 0.2093, 0.2184, 0.5471], ["O", 0.6489, 0.8104, 0.5707], ["O", 0.4496, 0.5079, 0.8902], ["Mg", 0.0616, 0.0321, 0.5283], ["O", 0.3355, 0.2375, 0.8779], ["Mg", 0.8562, 0.4516, 0.7095], ["O", 0.9952, 0.4423, 0.5666], ["Ge", 0.3322, 0.6041, 0.5787], ["O", 0.3137, 0.1821, 0.7449], ["Ge", 0.8376, 0.4179, 0.936], ["O", 0.5106, 0.1598, 0.6626], ["Mg", 0.5733, 0.9681, 0.9199], ["O", 0.8314, 0.1385, 0.8502], ["O", 0.6181, 0.6869, 0.8878], ["O", 0.3585, 0.7526, 0.5786], ["Mg", 0.3614, 0.1572, 0.6895], ["O", 0.3354, 0.3219, 0.6726], ["O", 0.7464, 0.0435, 0.5446], ["Mg", 0.6981, 0.7022, 0.9436], ["O", 0.1835, 0.1959, 0.6143], ["O", 0.3003, 0.0224, 0.6644], ["Mg", 0.9818, 0.6072, 0.7719], ["Mg", 0.7975, 0.3353, 0.849], ["O", 0.8686, 0.8977, 0.6222], ["O", 0.0187, 0.1484, 0.7919], ["Mg", 0.4382, 0.3817, 0.5401], ["O", 0.869, 0.3909, 0.7653], ["O", 0.1945, 0.0014, 0.938], ["Mg", 0.832, 0.8387, 0.8101], ["O", 0.8753, 0.0315, 0.9362], ["O", 0.2613, 0.8454, 0.4977], ["O", 0.174, 0.8693, 0.6236], ["Mg", 0.3571, 0.922, 0.8426], ["O", 0.4722, 0.2618, 0.9419], ["Mg", 0.7741, 0.4686, 0.504], ["O", 0.862, 0.3635, 0.9861], ["O", 0.8345, 0.8809, 0.7451], ["Mg", 0.3964, 0.05, 0.7695], ["O", 0.6525, 0.5833, 0.4756], ["Mg", 0.0991, 0.438, 0.6947], ["O", 0.1286, 0.5961, 0.4711], ["Mg", 0.7646, 0.7209, 0.7363], ["O", 0.971, 0.4702, 0.9203], ["Mg", 0.0312, 0.8551, 0.7525], ["O", 0.1715, 0.4386, 0.8722], ["O", 0.5112, 0.0557, 0.5854], ["O", 0.5849, 0.2775, 0.7331], ["O", 0.1052, 0.6493, 0.9759], ["O", 0.0986, 0.3005, 0.7262], ["Mg", 0.0228, 0.3354, 0.7803], ["O", 0.3128, 0.346, 0.5799], ["O", 0.1262, 0.3997, 0.6373], ["O", 0.7407, 0.21, 0.6026], ["O", 0.409, 0.9847, 0.8957], ["O", 0.6746, 0.0875, 0.4596], ["Mg", 0.1886, 0.9035, 0.6906], ["O", 0.0335, 0.191, 0.5483], ["O", 0.6276, 0.6492, 0.6248], ["O", 0.199, 0.8576, 0.8467], ["O", 0.0796, 0.649, 0.8785], ["O", 0.5082, 0.15, 0.8055], ["O", 0.6788, 0.3313, 0.8056], ["Mg", 0.111, 0.5324, 0.6015], ["O", 0.7774, 0.3101, 0.9081], ["O", 0.8954, 0.6695, 0.5378], ["Mg", 0.5101, 0.3628, 0.6826], ["Ge", 0.5488, 0.2827, 0.7854], ["O", 0.7627, 0.8201, 0.4939], ["O", 0.4045, 0.4599, 0.4877], ["O", 0.0386, 0.8001, 0.6957], ["O", 0.7245, 0.5493, 0.7287], ["O", 0.9447, 0.9716, 0.4856], ["O", 0.8333, 0.6729, 0.7903], ["Ge", 0.1952, 0.466, 0.821], ["O", 0.5556, 0.2691, 0.5489], ["Mg", 0.465, 0.836, 0.7084], ["O", 0.7295, 0.5254, 0.5574], ["Ge", 0.9767, 0.1699, 0.8432], ["O", 0.1586, 0.3439, 0.5014], ["Ge", 0.8738, 0.1421, 0.6804], ["O", 0.5962, 0.7644, 0.7396], ["Mg", 0.8941, 0.0384, 0.7679], ["Mg", 0.3084, 0.7797, 0.6379], ["Mg", 0.4657, 0.1358, 0.5358], ["O", 0.9081, 0.7595, 0.9566], ["Mg", 0.4781, 0.1597, 0.8927], ["O", 0.7979, 0.2993, 0.5024], ["Ge", 0.4884, 0.6428, 0.9099], ["O", 0.0012, 0.6506, 0.6163], ["O", 0.9663, 0.0752, 0.7144], ["Mg", 0.372, 0.37, 0.9157], ["O", 0.209, 0.5706, 0.5507], ["O", 0.2483, 0.4598, 0.9429], ["Mg", 0.9886, 0.3295, 0.5173], ["O", 0.0578, 0.4968, 0.8038], ["O", 0.2124, 0.3378, 0.7965], ["O", 0.9816, 0.9172, 0.8067], ["O", 0.9415, 0.1519, 0.6338], ["Mg", 0.1208, 0.1359, 0.7374], ["O", 0.1093, 0.7193, 0.7755]]}, "definitions": "The barrier for holes is the channel's valence edge less the insulator's, and that for electrons is the insulator's conduction edge less the channel's. By our own rule, the glass's valence edge passes over one filled level for every 20 anions, which in oxides usually puts it 0.2 to 0.7 eV under the highest, and with nitrogen can put it further. Its conduction edge passes over up to as many empty levels that are spread over fewer than ten atoms.", "run_times": ["r²SCAN and HSE06 on the channel's crystal in our DFT code (8 atoms): 279 s on 16 vCPUs (AMD EPYC).", "melt, quench and vibrations of the glass with PET-MAD, 6 runs (128 atoms): 1,660 to 3,538 s each on 4 vCPUs (AMD EPYC, Intel Xeon).", "r²SCAN relaxation of the glass in our DFT code, 6 runs (128 atoms): 88 to 801 s each on 16 vCPUs (AMD EPYC, Intel Xeon).", "levels of the glass in our DFT code, once with HSE06 and twice with dielectric-dependent PBE0, 6 runs (128 atoms): 299 to 597 s each on 16 vCPUs (AMD EPYC, Intel Xeon).", "melt and quench of the insulator on the channel with PET-MAD, 10 runs (276 atoms): 666 to 2,208 s each on 16 vCPUs (AMD EPYC, Intel Xeon).", "r²SCAN relaxation of the stack in our DFT code, 10 runs (276 atoms): 274 to 683 s each on 16 vCPUs (AMD EPYC, Intel Xeon)."]}